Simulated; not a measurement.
{"formula": "SrAu3Al3", "space_group": "P2_1/m", "property": "Mössbauer parameters", "of": {"nucleus": "197Au"}, "method": {"name": "r²SCAN", "program": "dft", "known_error": "Those of linear gold(I) were 11 to 38% too small, and those of square-planar gold(III) up to 1.9 mm/s off, most of all where the measured one is near zero."}, "notes": ["Spin–orbit coupling is left out, which can move the gradients at and beside Au. In our tests it moved some heavy elements' by next to nothing, and Bi's in Bi₂Se₃ by over half.", "Where the asymmetry is near 1, the signs and Vzz's axis say little.", "The line was fitted to shifts from −1.47 to +2.45 mm/s, so one outside that range may be further off."], "structure": {"cell": {"a": 7.597, "b": 4.533, "c": 9.177, "beta": 111.99}, "sites": [["Sr", "2e", 0.0597, 0.25, 0.2173], ["Au", "2e", 0.3027, 0.25, 0.9745], ["Au", "2e", 0.5664, 0.25, 0.6063], ["Au", "2e", 0.8723, 0.25, 0.4723], ["Al", "2e", 0.2284, 0.25, 0.6764], ["Al", "2e", 0.5247, 0.25, 0.294], ["Al", "2e", 0.6157, 0.25, 0.8996]], "relaxed_in": "r²SCAN", "starting_structure": "a calculated one from the Alexandria database"}, "values": {"sites": {"Au1": {"isomer_shift_mm_per_s": null, "quadrupole_splitting_mm_per_s": 1.99, "Vzz_1e21_V_per_m2": 16.5, "asymmetry": 0.94, "Vzz_axis": "at 84° to its shortest bond (to Al)"}, "Au2": {"isomer_shift_mm_per_s": null, "quadrupole_splitting_mm_per_s": 1.53, "Vzz_1e21_V_per_m2": 13.9, "asymmetry": 0.5, "Vzz_axis": "at 86° to its shortest bond (to Al)"}, "Au3": {"isomer_shift_mm_per_s": null, "quadrupole_splitting_mm_per_s": 2.27, "Vzz_1e21_V_per_m2": 20.8, "asymmetry": 0.41, "Vzz_axis": "at 86° to its shortest bond (to Al)"}}}, "ground_state": {"method": "r²SCAN", "program": "dft", "energy_above_hull_meV_per_atom": 95, "magnetic_order": "none"}, "notes_on_the_results": {"notes": ["The parameters are for atoms at rest. Velocities are for the γ ray of 77.3 keV. The splitting has the sign of eQVzz, for the ground level's tabulated quadrupole moment Q of +547 mb (Stone, IAEA, INDC(NDS)-0833, 2021). A site's number counts its element's sites in the structure's order.", "At Au1 the isomer shift comes out as +5.82 mm/s.", "At Au2 the isomer shift comes out as +4.27 mm/s.", "At Au3 the isomer shift comes out as +4.17 mm/s.", "By Löwdin's projections in the DFT code, Au1's d orbitals hold 9.58 electrons, and dxy + dx²−y² − (dxz + dyz)/2 − dz² is −0.06, with z along the axis of Vzz; Au2's d orbitals hold 9.61 electrons, and dxy + dx²−y² − (dxz + dyz)/2 − dz² is −0.07, with z along the axis of Vzz; Au3's d orbitals hold 9.61 electrons, and dxy + dx²−y² − (dxz + dyz)/2 − dz² is −0.08, with z along the axis of Vzz. These counts move charge from anions to cations, so they compare only between sites with like neighbours, and to about 0.03 electron. A positive imbalance makes Vzz more positive, but uneven p orbitals, which aren't counted, often outweigh it.", "The isomer shift is against a source in Pt, from the density at the nucleus by a straight line that is fitted to the measured shifts of 12 sites. It misses those by nearly a fifth of their range, so the shift isn't given as a value.", "The remaining notes are on the crystal's structure and ground state.", "Another structure of this formula, one built by analogy with a form of SrAu₃In₃, in space group Pmmn, lies 79 meV per atom below the crystal."]}, "run_times": {"this_property": ["r²SCAN single point with electric field gradients (14 atoms, 630 k-points): 2.0 min on 4 vCPUs (Intel Xeon).", "r²SCAN single point with electric field gradients on a coarser k-mesh as a check (14 atoms, 324 k-points): 86 s on 4 vCPUs (Intel Xeon).", "r²SCAN single point (14 atoms, 324 k-points): 29 s on 16 vCPUs (Intel Xeon).", "Together these used 22 vCPU-minutes."]}}